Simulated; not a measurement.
{"formula": "ZrRhAs", "space_group": "F-43m", "property": "electronic permittivity and Born charges", "method": {"name": "HSE06 perturbation theory, with the ions held, on the structure from r²SCAN", "program": "dft", "known_error": "In our tests of HSE06 on 19 crystals without moments, the electronic permittivity was typically 2% from the measured one, and at worst 35% too low."}, "notes": ["The indices and the reflectance, at normal incidence, hold well below the gap and above the vibrations, and the polarisability is by Clausius and Mossotti's relation.", "The structure's stability wasn't tested in HSE06.", "The remaining notes are on the crystal's structure and ground state.", "The gap in r²SCAN is typically 20 to 30% too narrow, by our tests."], "caution": "Some of these results are doubtful; see the notes after them.", "values": {"electronic_permittivity": 14.4, "refractive_index": 3.79, "principal_refractive_indices": [3.79, 3.79, 3.79], "birefringence": 0.0, "reflectance_below_the_gap": 0.339, "electronic_polarisability_Å3_per_formula_unit": 10.9, "electronic_permittivity_tensor": [[14.4, 0, 0], [0, 14.4, 0], [0, 0, 14.4]], "born_charges_e": [{"site": "Zr", "mean": 3.46}, {"site": "Rh", "mean": -4.38}, {"site": "As", "mean": 0.92}]}, "structure": {"cell": {"a": 6.072}, "sites": [["Zr", "4a", 0, 0, 0], ["Rh", "4c", 0.25, 0.25, 0.25], ["As", "4b", 0.5, 0.5, 0.5]], "relaxed_in": "r²SCAN", "starting_structure": "a calculated one, made by putting other elements into a structure from the Materials Project or the Crystallography Open Database and relaxing it with the learned potential PET-OMat"}, "ground_state": {"method": "r²SCAN", "program": "dft", "energy_above_hull_meV_per_atom": 9, "magnetic_order": "none"}, "notes_on_the_results": {"notes": ["Where the gap without exact exchange is narrow or closed, as it is here, HSE06's electronic permittivity can be far off.", "The remaining notes are on the crystal's structure and ground state.", "The crystal lies 9 meV per atom above another structure of this formula, one built by analogy with a form of ZrRhP, in space group Pnma."]}, "run_times": {"this_property": ["HSE06 single point (3 atoms, 4×4×4 k-mesh): 7 s on 16 vCPUs (Intel Xeon).", "HSE06 DFPT permittivity and Born charges with their ground state (3 atoms, 4×4×4 k-mesh, 4×4×4 k-mesh for the field's response in a reduced basis, 10×10×10 k-mesh for the sum of the electric susceptibility, 3×3×3 k-mesh for the exact exchange in that response): 64 s on 16 vCPUs (AMD EPYC).", "Together these used 19 vCPU-minutes."]}}